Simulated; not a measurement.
{"formula": "MgAu2Al", "space_group": "P4/mmm", "property": "Bader charges", "method": {"name": "r²SCAN, with Bader's analysis of the density", "program": "our DFT code", "known_error": "In our tests on over 100 crystals, our DFT code's and VASP's mean charges of an element differed by 0.01 e in the median, and by about 0.3 e at most, in perchlorates, where our DFT code's match a calculation with all the electrons."}, "notes": ["A Bader charge is not an oxidation state: in a salt it's usually smaller, and in an alloy it also counts how the atoms share the space.", "Our own script averages the atoms' charges, and gives any maximum of the density on a bond between two like atoms of a non-metal or metalloid to those atoms.", "Electrons between the atoms, as in an electride, count as an atom's unless the density has a maximum there.", "The values leave out spin–orbit coupling."], "caution": "The crystal's structure or ground state is in some doubt; see the notes after the results.", "values": {"mean_charges_e": {"Mg": 1.63, "Au": -1.75, "Al": 1.87}, "mean_basin_volumes_Å3": {"Mg": 5.8, "Au": 27.3, "Al": 6.8}}, "structure": {"cell": {"a": 3.185, "c": 6.625}, "sites": [["Mg", "1a", 0, 0, 0], ["Au", "2h", 0.5, 0.5, 0.27], ["Al", "1b", 0, 0, 0.5]], "relaxed_in": "r²SCAN", "starting_structure": "a calculated one from the Alexandria database"}, "ground_state": {"method": "r²SCAN", "program": "our DFT code", "energy_above_hull_meV_per_atom": 62, "magnetic_order": "none"}, "notes_on_the_results": {"notes": ["The remaining notes are on the crystal's structure and ground state.", "The crystal's relaxation began in space group Pmmm with 4 atoms in the primitive cell, and ended within 0.03 Å of the higher symmetry of space group P4/mmm.", "The crystal lies 62 meV per atom above another structure of this formula, one built by analogy with a form of MgAu₂Ga, in space group P6_3/mmc."]}, "run_times": {"this_property": ["Our DFT code, r²SCAN single point with Bader charges (4 atoms, 3,150 k-points): 24 s on 4 vCPUs (Intel Xeon)."]}}